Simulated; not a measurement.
{"subject": "Diffusion of one Mo adatom at a close-packed step, with Zn in every second site of its edge, of Mo(110)", "series": ["Mo adatoms at a close-packed step of Mo(110), with a solute in its edge, in which the solute changes"], "substrate": "The cell has Mo₇₈Zn₂ and one adatom, in 10.89 × 11.76 Å at 90°, and is 24.7 Å high. It was cut from the bcc crystal (a = 3.143 Å in r²SCAN+rVV10), with close-packed rows along x, and its lowest 40 atoms are held. The slab is the vicinal (5 4 1) face, whose straight steps have no kinks and lie only four or five rows apart. The added element's arrangement is a chosen model, and wasn't compared with others, such as mixed, clustered or misfitted ones. The clean slab was relaxed in each semilocal method, also from one random shake, which found nothing lower by over 0.02 eV. No other reconstruction was tried, whatever the real face does.", "method": {"r²SCAN+rVV10": "Plane-wave PAW in the DFT code, with a cutoff of 450 eV (the middle of a smooth one), 3 × 3 k-points centred on Γ, Gaussian smearing of 0.15 eV extrapolated to zero, and a dipole correction. Spin is collinear, with a free moment. Each site and saddle is converged to 0.03 eV/Å on DFT's own forces, and each saddle's DFT curvature along its path is negative or nearly zero, unless a doubt says otherwise. Forces had an SCF tolerance of 1e-6 eV an atom, which is looser than the default. Each energy had the default, and the program's search for lower electronic states. In a magnetic slab that search keeps the order of the slab's moments.", "PBEsol": "Converged in the same way at its own lattice constant (-0.4%), with a cutoff of 420 eV. Its points began at r²SCAN+rVV10's, and it had no search of its own for other sites or paths.", "RPBE": "Converged in the same way at its own lattice constant (+1.0%), with a cutoff of 420 eV. Its points began at r²SCAN+rVV10's, and it had no search of its own for other sites or paths.", "search": "The learned potential PET-MAD-S v1.6.0 and then PET-OMAD-S v1.0.0, corrected to this case's 91 r²SCAN+rVV10 points, proposed the structures. From 36 unlike places it found 10 sites and traced 15 paths between sites, and 5 exchanges with one surface atom, of which DFT followed the lowest if it came within about 0.6 eV of the hops. Every energy here is DFT's, but which sites a saddle joins, and the stability of each point in other directions, rest on that corrected potential.", "left_out": "The energies have no zero-point or thermal part, and no spin–orbit coupling. The cell is neutral, and the surface has no defects but those named."}, "known_errors": ["Against 5 measured barriers along steps, r²SCAN+rVV10's median error is 35% (0.27 eV), and against 10 measured Ehrlich–Schwoebel barriers it is 0.15 eV (120% of their mean size), with 0.68 eV the worst. PBEsol's are 39% and 136%, and RPBE's 30% and 98%. Always guessing the median measured value would err by 18% and 0.05 eV (44%), so both miss our marks. It was noticed afterwards that one measured descent probably counts from a trap at the step's brink. Counted so, r²SCAN+rVV10's median error falls to 0.10 eV (85%), which still misses. Real steps have kinks, at which descent can be easier. On flat faces, mostly of metals, r²SCAN+rVV10's barriers have a median error of 26% against 87 measurements, which misses our mark of 20%.", "Against 26 measured adsorption energies of metal atoms, nearly all on metals, r²SCAN+rVV10's median error is 26% (0.53 eV; always guessing the measured median gives 15%), and it binds too strongly in 21. That misses our mark of 10%.", "A harder search from other starts, begun on another potential, was made for 7 random cases of this sort (1 slower one had not ended, and may do worse). It changed none of 27 barriers by over 0.03 eV, and 1 more had a value in only one of the searches. Rearranged structures are only met by chance, and it met one over 0.1 eV below the usual search's lowest in none of those cases.", "In 4 random cases at steps, one more layer with a finer k-mesh and more vacuum changed barriers by a mean of 0.02 eV (4% of their mean size) and at most 0.05 eV, and adsorption energies by a mean of 0.01 eV (1% or less of their mean size) and at most 0.01 eV. It changed one case's Ehrlich–Schwoebel barriers by more, from +0.09 to -0.06 eV by a hop, and from -0.07 to -0.16 by exchange. Wider terraces weren't tried. "], "meanings": "An adsorption energy is from the clean slab and the free atom, and is negative where the atom binds. The terrace's hop runs along the step, between the first and second rows behind the edge's own. A barrier for descending counts from the lowest site at the brink, or from the terrace's if the brink has none. An Ehrlich–Schwoebel barrier is the descent's saddle less that of the terrace's hop. In an exchange the adatom takes the place of an atom of the edge, and pushes it out to the step's foot. Exchange on the terrace and along the foot isn't covered, though on some (100) faces it is the terrace's easier move.", "doubts": ["Some of these results are doubtful; see the notes after them."], "energies_eV": {"barrier for hopping on the terrace": {"r²SCAN+rVV10": 0.584, "PBEsol": 0.621, "RPBE": 0.572}, "barrier for hopping along the step's foot": {"r²SCAN+rVV10": 0.701, "PBEsol": 0.75, "RPBE": 0.7}, "barrier for descending by a hop": {"r²SCAN+rVV10": 1.985, "PBEsol": 2.325, "RPBE": 2.019}, "Ehrlich–Schwoebel barrier, by a hop": {"r²SCAN+rVV10": 1.911, "PBEsol": 2.174, "RPBE": 1.899}, "barrier for descending by exchange": {"r²SCAN+rVV10": 0.524, "PBEsol": 0.522, "RPBE": 0.561}, "Ehrlich–Schwoebel barrier, by exchange": {"r²SCAN+rVV10": 0.45, "PBEsol": 0.372, "RPBE": 0.44}, "energy at the step's foot, from the terrace": {"r²SCAN+rVV10": -0.672, "PBEsol": -0.684, "RPBE": -0.537}, "adsorption energy at the step's foot": {"r²SCAN+rVV10": -5.383, "PBEsol": -6.513, "RPBE": -5.137}, "adsorption energy in the rearranged structure": {"r²SCAN+rVV10": -5.857}}, "agreement_between_methods": ["The barrier for hopping along the step's foot spans 0.050 eV among these 3 methods, or 7% of their mean size.", "The adsorption energy at the step's foot spans 1.376 eV among these 3 methods, or 24% of their mean size.", "Of descent by a hop and descent by exchange, descent by exchange is lower in r²SCAN+rVV10, PBEsol and RPBE.", "They agree on the sign of each energy that more than one of them gives."], "rates_per_second": {"about": "At 25, 100, 250 and 400 °C, for crossing one copy of that saddle from the site that its barrier counts from, by transition-state theory with no tunnelling or recrossing. Every method takes r²SCAN+rVV10's prefactors, which treat the adatom alone, on a held slab, as a quantum harmonic oscillator. The prefactors haven't been checked against measurements, and an error of 0.1 eV in a barrier changes a rate 49-fold at 25 °C and 5.6-fold at 400 °C.", "hopping on the terrace": {"prefactor": "1.9e12, 1.9e12, 1.9e12, 1.9e12 (from vibrations of 1.8, 4.1 and 7.1 THz at the site, and 3.7 and 7.1 THz across the saddle)", "r²SCAN+rVV10": "2.6e2, 2.5e4, 4.5e6, 8.1e7", "PBEsol": "6.1e1, 7.9e3, 2.0e6, 4.3e7", "RPBE": "4.1e2, 3.6e4, 5.9e6, 1.0e8", "fastest_over_slowest": "6.7, 4.6, 3, 2.3"}, "hopping along the step's foot": {"prefactor": "1.8e12, 1.8e12, 1.8e12, 1.8e12 (from vibrations of 2.2, 3.3 and 6.5 THz at the site, and 4.0 and 6.7 THz across the saddle)", "r²SCAN+rVV10": "2.5e0, 6.1e2, 3.2e5, 1.0e7", "PBEsol": "3.7e-1, 1.3e2, 1.1e5, 4.3e6", "RPBE": "2.6e0, 6.3e2, 3.2e5, 1.0e7", "fastest_over_slowest": "7, 4.7, 3, 2.4"}, "descending by a hop": {"prefactor": "7.2e12, 7.1e12, 7.0e12, 6.9e12 (from vibrations of 2.3, 3.8 and 7.1 THz at the site, and 2.4 and 3.8 THz across the saddle)", "r²SCAN+rVV10": "2.0e-21, 1.1e-14, 5.3e-7, 9.5e-3", "PBEsol": "3.6e-27, 2.8e-19, 2.8e-10, 2.7e-5", "RPBE": "5.4e-22, 3.8e-15, 2.5e-7, 5.3e-3", "fastest_over_slowest": "5.6e5, 3.9e4, 1.9e3, 3.5e2"}, "descending by exchange": {"prefactor": "1.9e12, 1.9e12, 1.9e12, 1.9e12 (assumed to be that for hopping on the terrace, so these rates may be tenfold off or more)", "r²SCAN+rVV10": "2.7e3, 1.6e5, 1.7e7, 2.3e8", "PBEsol": "2.9e3, 1.7e5, 1.8e7, 2.4e8", "RPBE": "6.3e2, 5.1e4, 7.6e6, 1.2e8", "fastest_over_slowest": "4.6, 3.4, 2.4, 2"}}, "sites_and_saddles_in_r²SCAN+rVV10": {"terrace site": {"nearest_neighbours_A": "1 Mo at 2.36, 1 Mo at 2.37, 1 Mo at 2.74", "distance_beyond_the_edge's_row_A": -3.77, "height_over_the_edge's_row_A": 1.92, "most_displaced_atom_of_the_slab": "Mo, by 0.10 Å", "adatom's_Bader_charge_e": -0.13, "adatom's_Hirshfeld_moment_muB": 0.0, "cell's_moment_muB": 1.19, "change_in_the_work_function_eV": -0.3, "atoms_around_the_adatom_A": "Mo 0.00 0.00 0.00; Mo -0.83 -1.62 -1.50; Mo 1.00 0.86 -1.97; Mo -1.77 0.91 -1.89; Mo 1.90 -1.68 -1.47; Mo 0.06 -0.78 -3.86"}, "saddle on the terrace": {"energy_over_the_terrace_site_eV": 0.584, "nearest_neighbours_A": "1 Mo at 2.32, 1 Mo at 2.36", "distance_beyond_the_edge's_row_A": -3.66, "height_over_the_edge's_row_A": 1.94, "most_displaced_atom_of_the_slab": "Mo, by 0.14 Å", "adatom's_Bader_charge_e": -0.09, "adatom's_Hirshfeld_moment_muB": 0.01, "cell's_moment_muB": 1.3, "change_in_the_work_function_eV": -0.26, "adatom's_rough_share_of_the_motion_along_the_path": 0.94, "atoms_around_the_adatom_A": "Mo 0.00 0.00 0.00; Mo -0.40 1.06 -2.02; Mo 0.51 -1.68 -1.58; Mo -2.16 -1.41 -1.51; Mo 2.28 0.93 -1.93; Mo 3.20 -1.49 -1.53; Mo -3.15 1.02 -1.99; Mo -1.33 -0.70 -3.87; Mo 1.41 -0.65 -3.88"}, "site at the brink": {"energy_over_the_terrace_site_eV": 0.509, "nearest_neighbours_A": "1 Mo at 2.31, 1 Mo at 2.35, 1 Mo at 2.74", "distance_beyond_the_edge's_row_A": -1.19, "height_over_the_edge's_row_A": 1.84, "most_displaced_atom_of_the_slab": "Zn, by 0.13 Å", "adatom's_Bader_charge_e": -0.09, "adatom's_Hirshfeld_moment_muB": 0.0, "cell's_moment_muB": 1.11, "change_in_the_work_function_eV": -0.26, "atoms_around_the_adatom_A": "Mo 0.00 0.00 0.00; Mo -0.68 -1.58 -1.54; Mo 0.96 0.96 -1.93; Mo -1.78 0.92 -1.86; Zn 1.98 -1.56 -1.29; Mo 0.11 -0.76 -3.79; Zn -3.43 -1.58 -1.40"}, "saddle of the descent by a hop": {"energy_over_the_terrace_site_eV": 2.495, "nearest_neighbours_A": "1 Mo at 2.29", "distance_beyond_the_edge's_row_A": 0.89, "height_over_the_edge's_row_A": 1.91, "most_displaced_atom_of_the_slab": "Zn, by 0.08 Å", "adatom's_Bader_charge_e": 0.14, "adatom's_Hirshfeld_moment_muB": 3.09, "cell's_moment_muB": 4.17, "change_in_the_work_function_eV": -0.37, "adatom's_rough_share_of_the_motion_along_the_path": 0.94, "atoms_around_the_adatom_A": "Mo 0.00 0.00 0.00; Mo -1.01 0.53 -1.98; Zn 1.74 0.47 -1.88; Mo 0.62 3.00 -2.42; Mo 0.61 -1.28 -3.72; Zn -3.75 0.46 -1.87"}, "saddle of the descent by exchange": {"energy_over_the_terrace_site_eV": 1.034, "nearest_neighbours_A": "1 Mo at 2.32, 1 Mo at 2.46, 1 Mo at 2.52", "distance_beyond_the_edge's_row_A": -0.95, "height_over_the_edge's_row_A": 1.35, "most_displaced_atom_of_the_slab": "Mo, by 0.85 Å", "adatom's_Bader_charge_e": -0.09, "adatom's_Hirshfeld_moment_muB": 0.0, "cell's_moment_muB": 1.28, "change_in_the_work_function_eV": -0.26, "adatom's_rough_share_of_the_motion_along_the_path": 0.26, "atoms_around_the_adatom_A": "Mo 0.00 0.00 0.00; Mo -0.45 -2.03 -1.03; Mo 1.29 1.44 -1.52; Mo -1.56 1.27 -1.52; Zn 2.23 -1.19 -0.95; Mo 0.33 -0.49 -3.15; Zn -3.09 -1.18 -0.93; Mo -2.39 -0.40 -3.37"}, "site at the step's foot": {"energy_over_the_terrace_site_eV": -0.672, "nearest_neighbours_A": "1 Mo at 2.37, 1 Mo at 2.58, 1 Mo at 2.61", "distance_beyond_the_edge's_row_A": 2.53, "height_over_the_edge's_row_A": -0.11, "most_displaced_atom_of_the_slab": "Mo, by 0.12 Å", "adatom's_Bader_charge_e": -0.12, "adatom's_Hirshfeld_moment_muB": 0.01, "cell's_moment_muB": 1.42, "change_in_the_work_function_eV": -0.11, "atoms_around_the_adatom_A": "Mo 0.00 0.00 0.00; Mo 0.73 0.73 -2.13; Mo -1.11 -1.72 -1.57; Mo -1.00 2.39 -0.32; Mo 1.62 -1.82 -1.59; Zn 1.71 2.41 -0.15; Mo -2.09 0.76 -1.99; Mo 3.42 0.76 -2.01; Mo -0.24 -0.94 -3.99; Mo -0.18 3.24 -2.52"}, "saddle along the step's foot": {"energy_over_the_terrace_site_eV": 0.029, "nearest_neighbours_A": "1 Mo at 2.33, 1 Mo at 2.40", "distance_beyond_the_edge's_row_A": 2.67, "height_over_the_edge's_row_A": -0.16, "most_displaced_atom_of_the_slab": "Mo, by 0.09 Å", "adatom's_Bader_charge_e": -0.04, "adatom's_Hirshfeld_moment_muB": 0.0, "cell's_moment_muB": 1.28, "change_in_the_work_function_eV": -0.13, "adatom's_rough_share_of_the_motion_along_the_path": 0.91, "atoms_around_the_adatom_A": "Mo 0.00 0.00 0.00; Mo -0.50 0.92 -2.08; Mo 0.46 -1.72 -1.62; Zn 0.55 2.68 -0.13; Mo 2.20 0.91 -1.93; Mo -2.24 -1.58 -1.56; Mo -2.18 2.65 -0.33; Mo 3.17 -1.63 -1.57; Mo -3.24 0.93 -1.98"}, "rearranged structure": {"energy_over_the_terrace_site_eV": -1.146, "nearest_neighbours_A": "1 Mo at 2.53, 1 Mo at 2.62, 1 Mo at 2.64, 2 Mo at 2.67, 1 Zn at 2.73, 1 Mo at 2.99", "distance_beyond_the_edge's_row_A": 0.0, "height_over_the_edge's_row_A": 0.07, "most_displaced_atom_of_the_slab": "Zn, by 2.64 Å, with its neighbours 1 Mo at 2.57, 1 Mo at 2.69, 1 Mo at 2.73, 1 Mo at 2.91, 1 Mo at 3.07, 1 Mo at 3.08 Å", "adatom's_Bader_charge_e": -0.1, "adatom's_Hirshfeld_moment_muB": -0.02, "cell's_moment_muB": 1.03, "change_in_the_work_function_eV": 0.0, "atoms_around_the_adatom_A": "Mo 0.00 0.00 0.00; Mo 0.86 0.76 -2.26; Mo -2.62 -0.01 -0.03; Mo -0.91 -1.80 -1.70; Mo 2.67 -0.06 -0.02; Mo -0.88 2.49 -0.42; Zn 0.89 -2.54 0.47; Mo -1.83 0.75 -2.25; Mo 1.83 2.43 -0.42; Mo 1.86 -1.76 -1.79"}}, "clean_surface": {"work_function_eV": {"r²SCAN+rVV10": 4.49, "PBEsol": 4.47, "RPBE": 4.2}, "largest_Hirshfeld_moment_of_an_atom_muB": {"r²SCAN+rVV10": 0.31, "PBEsol": 0.0, "RPBE": 0.0}}, "free_atom": {"moment_muB": {"r²SCAN+rVV10": 6.0, "PBEsol": 6.0, "RPBE": 6.0}}, "notes_on_the_results": {"doubts": ["The search met a structure in which the atom has gone beneath the surface, or displaced or reacted with its atoms, and which is 0.47 eV lower in r²SCAN+rVV10. So any barriers are those of a metastable adatom, and the barrier to that structure, which wasn't calculated, may be lower.", "The clean slab is magnetic in r²SCAN+rVV10 (up to 0.31 μB on an atom), but not in PBEsol and RPBE. That magnetism may be an error of the functional, which its values then carry."]}, "run_times": ["r²SCAN+rVV10 relaxation of a bulk metal in the DFT code (1 atoms): 9 s on 8 vCPUs (AMD EPYC).", "r²SCAN+rVV10 relaxation of a clean slab (80 atoms): 2,418 s on 16 vCPUs (AMD EPYC).", "search for sites and paths on the learned potential PET-MAD-S v1.6.0 (81 atoms): 1,119 s on 8 vCPUs (AMD EPYC).", "r²SCAN+rVV10 single points that steer the search in the DFT code, 13 runs (81 atoms): 1,232 to 3,696 s each on 16 vCPUs (AMD EPYC, Intel Xeon).", "search for sites and paths on the learned potential PET-OMAD-S v1.0.0, corrected to the DFT points so far, 5 runs (81 atoms): 161 to 355 s each on 16 vCPUs (AMD EPYC).", "r²SCAN+rVV10 points that settle a minimum, and its search for lower states, in the DFT code, 4 runs (81 atoms): 951 to 2,638 s each on 16 vCPUs (AMD EPYC, Intel Xeon).", "r²SCAN+rVV10 points that settle a saddle, and its search for lower states, in the DFT code, 9 runs (81 atoms): 1,847 to 5,897 s each on 16 vCPUs (AMD EPYC, Intel Xeon).", "r²SCAN+rVV10 single point of a clean slab, with the search for lower states, in the DFT code (80 atoms): 2,132 s on 16 vCPUs (AMD EPYC).", "r²SCAN+rVV10 states of a free atom in the DFT code (1 atoms): 25 s on 8 vCPUs (AMD EPYC).", "r²SCAN+rVV10 single points for the adatom's vibrations in the DFT code, 6 runs (81 atoms): 955 to 1,904 s each on 16 vCPUs (AMD EPYC 9755, AMD EPYC 9R45, Intel Xeon 6975P-C).", "PBEsol relaxation of a bulk metal in the DFT code (1 atoms): 7 s on 8 vCPUs (AMD EPYC).", "PBEsol relaxation of a clean slab, 2 runs (80 atoms): 106 to 843 s each on 16 vCPUs (AMD EPYC 9755, Intel Xeon).", "PBEsol single point of a clean slab, with the search for lower states, in the DFT code (80 atoms): 812 s on 16 vCPUs (Intel Xeon).", "PBEsol states of a free atom in the DFT code (1 atoms): 10 s on 8 vCPUs (AMD EPYC).", "PBEsol points that settle a minimum, and its search for lower states, in the DFT code, 3 runs (81 atoms): 476 to 1,702 s each on 16 vCPUs (AMD EPYC, Intel Xeon).", "PBEsol points that settle a saddle, and its search for lower states, in the DFT code, 6 runs (81 atoms): 573 to 2,490 s each on 16 vCPUs (AMD EPYC, Intel Xeon).", "RPBE relaxation of a bulk metal in the DFT code (1 atoms): 7 s on 8 vCPUs (AMD EPYC).", "RPBE relaxation of a clean slab, 2 runs (80 atoms): 119 to 585 s each on 16 vCPUs (AMD EPYC, Intel Xeon).", "RPBE single point of a clean slab, with the search for lower states, in the DFT code (80 atoms): 1,029 s on 16 vCPUs (AMD EPYC 9755).", "RPBE states of a free atom in the DFT code (1 atoms): 9 s on 8 vCPUs (AMD EPYC).", "RPBE points that settle a minimum, and its search for lower states, in the DFT code, 3 runs (81 atoms): 857 to 1,412 s each on 16 vCPUs (AMD EPYC, AMD EPYC 9755).", "RPBE points that settle a saddle, and its search for lower states, in the DFT code, 6 runs (81 atoms): 732 to 1,679 s each on 16 vCPUs (AMD EPYC, AMD EPYC 9755, Intel Xeon)."]}